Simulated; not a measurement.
{"formula": "MgPt4Ga2Al", "space_group": "R-3m", "property": "optical response and colour of a metal", "method": {"name": "r²SCAN", "program": "dft", "known_error": "In our tests on 21 metals, its reflectance near 633 nm missed the measured one by 4 percentage points in the median, but by 19 to 28 in copper, TiN and AuAl₂, and in an earlier test by 38 in VN."}, "notes": ["The spectrum is that of independent particles, without local fields or spin–orbit coupling. The free electrons' damping isn't calculated, but taken as 0.1 eV. The transitions between bands are smeared by 0.1 eV, and their lifetimes, which would smooth peaks and dips, are left out.", "A reflectance is a flat surface's at normal incidence, and the colour is that of its mirror reflection in daylight. They and ε are means over polarisations. The film is free-standing and has that mean ε, and the sunlight is AM1.5G. The sphere is far smaller than the wavelength, and a value for a range is a mean over photon energy.", "The lowest plasmon is taken as the first energy at which ε₁ rises through zero with an ε₂ under 2, or under 5 if that zero is sharp. The strongest peak of energy loss can lie far higher. Over 8 eV ε₁ often grazes zero, so the plasmon can be many eV wide, and another zero could have counted. Its energy hasn't been tested against measurement."], "values": {"unscreened_plasma_energy_of_free_electrons_eV": 6.42, "least_unscreened_plasma_energy_over_polarisations_eV": 5.2, "polarisation_of_plasmon_and_onset": "across c", "lowest_plasmon_eV": 18.91, "interband_onset_eV": null, "reflectance_percent": {"450 nm": 47, "550 nm": 55, "633 nm": 59, "650 nm": 63}, "permittivity_at_633_nm": {"ε1": -6.5, "ε2": 10}, "interband_ε2": {"0.5 eV": 46, "0.75 eV": 65, "1 eV": 42, "1.25 eV": 25, "1.5 eV": 12, "2 eV": 10, "3 eV": 9.1, "5 eV": 5.8}, "plasmonic_quality_−ε1/ε2_at_633_nm": 0.63, "colour_CIELAB": {"L*": 79, "a*": -1, "b*": 8, "C*": 8}, "sunlight_absorbed_by_an_opaque_piece_percent": 31, "daylight_through_a_10_nm_film_percent": 35, "width_of_hyperbolic_range_eV": 0.0, "absorption_of_a_small_sphere_in_water_um2_per_um3": {"400 to 700 nm": 24, "700 to 1350 nm": 3.4}, "mean_interband_ε2_from_800_to_2500_nm": 39}, "structure": {"cell": {"a": 4.336, "c": 22.243}, "sites": [["Mg", "3a", 0, 0, 0], ["Pt", "6c", 0, 0, 0.1312], ["Pt", "6c", 0, 0, 0.3903], ["Ga", "6c", 0, 0, 0.2583], ["Al", "3b", 0, 0, 0.5]], "relaxed_in": "r²SCAN", "starting_structure": "a calculated one from the Alexandria database"}, "ground_state": {"method": "r²SCAN", "program": "dft", "energy_above_hull_meV_per_atom": 83, "magnetic_order": "none"}, "notes_on_the_results": {"notes": ["The free electrons' plasma energy is 6.42 eV (7.0 across c and 5.2 along c). The plasmon is given for light polarised across c, where the crystal conducts best. That polarisation's ε₁ first rises through zero at 2.99 eV, but with an ε₂ of 8.8 that is too damped to count as a plasmon. The lowest zero that is sharp, or has little loss, is the plasmon at 18.91 eV.", "Up to 8 eV, the mean ε₂ of the transitions between bands has local peaks of 65 at 0.8 eV, 12 at 2.2 eV and 7.3 at 6.0 eV. For light polarised across c, the ε₂ of the transitions between bands is already over 1 at 0.3 eV, the lowest energy that is looked at, so no onset is given. A clear window, in which it stays under 1 just above the plasmon, is looked for only where the plasmon lies under 5 eV.", "The absorption of a small sphere of it in water has no strong, clear peak between 0.5 and 5 eV, but rises to 61 μm² per μm³ by 5 eV. The sphere's plasmon needs ε₁ near −3.5 and a small ε₂.", "From 3.52 eV to 3.78 eV, ε₁ is negative for one polarisation and positive for another, and that is the widest of several such stretches. But to count as hyperbolic it has to be larger in size than ε₂ in both, and no such range is 0.05 eV wide. Within that stretch it comes nearest at 3.64 eV, where ε is −0.72 + 8.7i across c and 0.20 + 8.8i along c."]}, "run_times": {"this_property": ["r²SCAN single point with independent-particle optics (8 atoms, 500 k-points, 115 bands, k·p interpolation between the k-points): 2.6 min on 4 vCPUs (Intel Xeon)."]}}